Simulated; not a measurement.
{"title": "On β-ZrF₄(100) with one added ZrF₄ unit, SiCl₂(CH₃)₂ hands one Cl to one Zr atom, and leaves with one of the surface's halogen atoms", "sort": "barrier of a ligand exchange", "process": "A model of a step in thermal atomic layer etching. Materials and reagents are varied systematically, so this pair needn't be a known or workable etch.", "equation": "F* + SiCl₂(CH₃)₂ → Cl* + SiFCl(CH₃)₂", "notation": "A star marks what is bound to the surface. Each gas is the one written molecule, though some would condense or form dimers, as those of Al and Ga do strongly.", "surface": "β-ZrF₄(100) with one added ZrF₄ unit. The reacting atom is the added Zr. It starts with 6 F as neighbours, of which 2 F are terminal. Only paths that hand the ligand to that atom were searched. A deeper search found a form 0.06 eV lower in r²SCAN+rVV10, from which no path was sought.", "series": [{"series": "On fluorides and fluorinated surfaces, SiCl₂(CH₃)₂ hands one Cl to a metal atom, and leaves with one of the surface's halogen atoms", "what_changes": "the surface", "here": "β-ZrF₄(100) with one added ZrF₄ unit"}, {"series": "On surfaces of ZrF₄, SiCl₂(CH₃)₂ hands one Cl to a metal atom, and leaves with one of the surface's halogen atoms", "what_changes": "the face or the site", "here": "β-ZrF₄(100) with one added ZrF₄ unit"}, {"series": "On β-ZrF₄(100) with one added ZrF₄ unit, a reagent hands one Cl to one Zr atom, and leaves with one of the surface's halogen atoms", "what_changes": "the reagent", "here": "SiCl₂(CH₃)₂"}, {"series": "On β-ZrF₄(100) with one added ZrF₄ unit, a compound of Si hands one Cl to one Zr atom, and leaves with one of the surface's halogen atoms", "what_changes": "the ligands that stay", "here": "SiCl₂(CH₃)₂"}], "method": {"slab": "The slab was cut from the crystal, at r²SCAN+rVV10's lattice, as a stoichiometric and nonpolar one whose ending the learned potential PET-MAD chose. Both its sides were relaxed in r²SCAN+rVV10 before its lowest atoms were held. One formula unit was then put on top, in the lowest place that the potential found, as a model of a rough surface. A search with that potential then led to a lower form of its top, which DFT confirmed and relaxed. For this record DFT relaxed all but the 54 held atoms of the slab's 165 (Zr₃₃F₁₃₂), in a periodic cell of 12.59 by 12.59 Å at 75° (1.54 nm²) that is 32.5 Å high.", "dft": "Plane-wave PAW DFT, with a cutoff of 570 eV (around which the plane waves fade out), the Γ point alone, Gaussian smearing of 0.02 eV and a dipole correction. Each gas is one molecule in a box, at the same cutoff. Structures were converged on r²SCAN+rVV10's own forces, to 0.03 eV/Å unless a doubt says otherwise, by our optimiser, in which a learned potential only chooses the next point. Each energy is then a single point with a search for lower electronic states, magnetic ones included. The values in HSE06-D3(BJ), rev-vdW-DF2, RPBE and ωB97M-V are such single points on r²SCAN+rVV10's structures, and not those methods' own minima or saddles. RPBE has no dispersion term, so can put a state that dispersion binds, as it does a large adsorbed molecule, far too high. The values on a finer k-mesh are single points on the same structures.", "search": "Paths were searched with the potential PET-MAD (PET-MAD-S 1.6, learned from r²SCAN without spin), with D3(BJ) added. From 28 choices of reacting atoms it relaxed 311 poses with the bonds half made, tried to climb from 56 of them to saddles, and drove the bonds from 20 other starts, and found 30 paths, repeats included. The choices were of these sorts: Si goes to a terminal F of the same Zr atom; Si goes to a terminal F that isn't bonded to that Zr atom; Si goes to a bridging F of the same Zr atom; Si goes to a bridging F that isn't bonded to that Zr atom. 3 of the lowest paths were then tried in DFT. The record gives one that runs downhill from the gas if there is one, and otherwise the lowest, preferring those without side reactions. Each saddle has a negative curvature in DFT, and was followed down on both sides. A lower path, or another reaction altogether, may exist. Any barrier between the gas and the path's start wasn't searched for in DFT. Where a path's products lie above its saddle, it was ranked mostly by their energy in the potential. The potential also searched for deeper bound states, from about 30 starts in which the ligand had already passed. DFT relaxed the adsorbed complex from a given start, which came from this gas on another form of this face. DFT relaxed the deeper bound state itself from a given start, which came from this gas on another form of this face.", "zero_point_terms": "They are harmonic, from the vibrations of 18 atoms at and around the reacting bonds, with all the others held.", "warnings": "The optimiser's points go through the program's interface for dynamics, which can warn of a trajectory's energy whenever the search jumps to an unrelated structure. A real change of electronic state at a given structure shows against its single point, and is then listed as a doubt."}, "known_errors": ["This sort missed our check against the temperatures at which chlorosilanes begin to exchange Cl for F on fluoride powders, which tests only an order. Over 14 cases, the path's highest point over the free reagent in r²SCAN+rVV10 put 16 of 22 like pairs (73%) in the measured order, where the mark was 75% and chance gives 50%. No other reagent or sort of surface was tested. Si(CH₃)₄, which doesn't react, lay above SiCl₄ on 5 of the 5 fluorides that have both values, where the mark was 5 of 6. No single step's measured barrier was found.", "A search with twice the effort and another seed led DFT to a highest saddle or a product over 0.1 eV lower in 8 of 28 repeated cases (by up to 1.19 eV), and to another sort of outcome in 3. On bare oxides alone, it found a lower one in 4 of 7. A finer k-mesh changed 14 cases' energies by 0.003 eV on average (0.4% of their mean size), and by at most 0.01.", "Molecules and crystals passed our check of the changes between like cases, against measured or tabulated enthalpies, which include the vibrations that these energies lack. r²SCAN+rVV10's mean errors, with their shares of the enthalpies' mean size, were 0.17 eV (5%) for 19 sublimations of halides, 0.10 eV (9%) for 13 gaseous dimers and adducts, 0.31 eV (33%) for 9 gas reactions that each exchange two to four F for Cl (half of it from InF₃ alone) and 0.33 eV (35%) for 4 reactions that form gaseous acetylacetonates. In the first two groups its values mostly lie above the enthalpies. On r²SCAN+rVV10's structures the four shares were 4, 8, 50 and 52% in HSE06-D3(BJ); 11, 10, 39 and 46% in rev-vdW-DF2; 43, 42, 41 and 53% in RPBE; 4, 5, 35 and 24% in ωB97M-V.", "Energies are electronic ones, extrapolated to no smearing, with no zero-point, thermal or entropy terms and no spin–orbit coupling. They hold for this slab and coverage, and the slab's size wasn't varied for this case."], "doubts": ["Some of these results are doubtful; see the notes after them."], "reacting_bonds": {"site_and_mechanism": "Si goes to a terminal F of the same Zr atom", "bonds_to_form": ["Cl167–Zr161", "Si166–F164"], "bonds_to_break": ["Si166–Cl167"], "bonds_free_to_break_or_stay": ["F164–Zr161"]}, "outcome": "One saddle was found on the path. Off this path, a larger rise is the leaving molecule's desorption (with any later settling of the surface), after the exchange, from the most strongly bound state that was found.", "values": [{"quantity": "barrier", "definition": "The energy of the saddle less that of the adsorbed complex. The path itself starts 0.25 eV above the latter, and no barrier between those two was calculated. Each method takes its own largest such value, among the sound states that it calculated, so in RPBE it's from the path's start to the saddle.", "eV": {"r²SCAN+rVV10": 0.88, "HSE06-D3(BJ)": 0.91, "rev-vdW-DF2": 0.79, "RPBE": 0.79, "ωB97M-V": 0.91, "r²SCAN+rVV10 on a finer k-mesh": 0.88}, "agreement": "The slab's 4 methods with dispersion span 0.12 eV, or 14% of r²SCAN+rVV10's value.", "zero_point_term_to_add_eV": {"r²SCAN+rVV10": 0.01}}, {"quantity": "saddle's energy from the gas", "definition": "The energy of the saddle less that of the reactants apart. It's negative where the saddle lies below the gas's level.", "eV": {"r²SCAN+rVV10": -0.04, "HSE06-D3(BJ)": 0.01, "rev-vdW-DF2": 0.1, "RPBE": 0.92, "ωB97M-V": -0.02, "r²SCAN+rVV10 on a finer k-mesh": -0.04}, "agreement": "The slab's 4 methods with dispersion disagree on the sign, and span 0.14 eV. RPBE, without dispersion, has the opposite sign to r²SCAN+rVV10.", "zero_point_term_to_add_eV": {"r²SCAN+rVV10": 0.04}}, {"quantity": "reverse barrier", "definition": "The energy of the saddle less that of the path's end.", "eV": {"r²SCAN+rVV10": 0.89, "HSE06-D3(BJ)": 0.92, "rev-vdW-DF2": 0.79, "RPBE": 0.79, "ωB97M-V": 0.88, "r²SCAN+rVV10 on a finer k-mesh": 0.89}, "agreement": "The slab's 4 methods with dispersion span 0.13 eV, or 15% of r²SCAN+rVV10's value.", "zero_point_term_to_add_eV": {"r²SCAN+rVV10": -0.01}}, {"quantity": "largest rise", "definition": "Each method's own largest rise from one state to a later one, between the reactants and the products, among the path's states that it calculated. In r²SCAN+rVV10 it's from the path's end to the products apart.", "eV": {"r²SCAN+rVV10": 0.91, "HSE06-D3(BJ)": 0.91, "rev-vdW-DF2": 0.79, "RPBE": 0.92, "ωB97M-V": 0.96, "r²SCAN+rVV10 on a finer k-mesh": 0.91}, "agreement": "The slab's 4 methods with dispersion span 0.17 eV, or 19% of r²SCAN+rVV10's value.", "zero_point_term_to_add_eV": {"r²SCAN+rVV10": -0.03}}, {"quantity": "adsorption energy", "definition": "The energy of the adsorbed complex less that of the reactants apart. It's negative where the gas binds, before it reacts. The whole face wasn't searched.", "eV": {"r²SCAN+rVV10": -0.92, "HSE06-D3(BJ)": -0.9, "rev-vdW-DF2": -0.69, "RPBE": 0.43, "ωB97M-V": -0.94, "r²SCAN+rVV10 on a finer k-mesh": -0.92}, "agreement": "The slab's 4 methods with dispersion agree on the sign, and span 0.25 eV, or 27% of r²SCAN+rVV10's value. RPBE, without dispersion, has the opposite sign to r²SCAN+rVV10.", "zero_point_term_to_add_eV": {"r²SCAN+rVV10": 0.03}}, {"quantity": "reaction energy", "definition": "The energy of the products apart less that of the reactants apart. It's negative where the step releases energy. The surface after was relaxed from this path's end, and may not be in its lowest form.", "eV": {"r²SCAN+rVV10": -0.02, "HSE06-D3(BJ)": -0.02, "rev-vdW-DF2": 0.05, "RPBE": 0.14, "ωB97M-V": 0.02, "r²SCAN+rVV10 on a finer k-mesh": -0.02}, "agreement": "The slab's 4 methods with dispersion lie on both sides of zero, and span 0.07 eV.", "zero_point_term_to_add_eV": {"r²SCAN+rVV10": 0.01}}, {"quantity": "reaction energy before anything leaves", "definition": "The energy of the path's end less that of the reactants apart.", "eV": {"r²SCAN+rVV10": -0.93, "HSE06-D3(BJ)": -0.91, "rev-vdW-DF2": -0.68, "RPBE": 0.12, "ωB97M-V": -0.9, "r²SCAN+rVV10 on a finer k-mesh": -0.93}, "agreement": "The slab's 4 methods with dispersion agree on the sign, and span 0.25 eV, or 27% of r²SCAN+rVV10's value. RPBE, without dispersion, has the opposite sign to r²SCAN+rVV10.", "zero_point_term_to_add_eV": {"r²SCAN+rVV10": 0.04}}, {"quantity": "desorption energy of what leaves", "definition": "The energy of the products apart less that of the path's end. It includes the surface's relaxation afterwards, and no barrier to it was searched for.", "eV": {"r²SCAN+rVV10": 0.91, "HSE06-D3(BJ)": 0.89, "rev-vdW-DF2": 0.73, "RPBE": 0.02, "ωB97M-V": 0.92, "r²SCAN+rVV10 on a finer k-mesh": 0.91}, "agreement": "The slab's 4 methods with dispersion agree on the sign, and span 0.19 eV, or 21% of r²SCAN+rVV10's value.", "zero_point_term_to_add_eV": {"r²SCAN+rVV10": -0.03}}, {"quantity": "reaction energy once the surface has settled", "definition": "The same equation's energy, with the surface after in the lowest form that was found for the ligand on that atom. It was relaxed by DFT, at a cutoff of 570 eV throughout, and no path to it was calculated. This record's doubts don't cover that form. It counts from the lower form of the starting surface, and not from the path's own. Any moves count from a rebuilt surface, 0.06 eV below the prepared one in r²SCAN+rVV10, in which the Zr atom has 6 F as neighbours. r²SCAN+rVV10 chose those forms, and in rev-vdW-DF2, RPBE and HSE06-D3(BJ) the path's own starting surface is lower, and in RPBE the path's own product is lower.", "eV": {"r²SCAN+rVV10": -0.22, "rev-vdW-DF2": -0.15, "RPBE": -0.08, "HSE06-D3(BJ)": -0.19, "ωB97M-V": -0.18}, "agreement": "The slab's 4 methods with dispersion agree on the sign, and span 0.07 eV, or 32% of r²SCAN+rVV10's value. RPBE, without dispersion, has the same sign as r²SCAN+rVV10."}, {"quantity": "energy of the deepest bound state that was found", "definition": "From the reactants apart. DFT relaxed it from a given start. The way into it wasn't calculated. In it the exchange is done, and the molecule that is to leave is still adsorbed. It has the bonds Zr25–F163 2.29, Zr161–Cl168 2.34, F163–Si166 1.68, Si166–Cl167 2.04, Si166–C169 1.83 and Si166–C173 1.83 Å.", "eV": {"r²SCAN+rVV10": -1.3, "HSE06-D3(BJ)": -1.23, "rev-vdW-DF2": -0.97, "RPBE": 0.14, "ωB97M-V": -1.28, "r²SCAN+rVV10 on a finer k-mesh": -1.3}, "agreement": "The slab's 4 methods with dispersion agree on the sign, and span 0.33 eV, or 25% of r²SCAN+rVV10's value. RPBE, without dispersion, has the opposite sign to r²SCAN+rVV10."}, {"quantity": "rise from that state", "definition": "The energy of the leaving gas and the surface that this state leaves (which is lower than the surface after the step), less that state's. It is the leaving molecule's desorption (with any later settling of the surface), after the exchange, from the most strongly bound state that was found. It matters only if the molecule reaches that state. The other values count from the path's own states.", "eV": {"r²SCAN+rVV10": 1.1, "HSE06-D3(BJ)": 1.06, "rev-vdW-DF2": 0.84, "RPBE": -0.17, "ωB97M-V": 1.12, "r²SCAN+rVV10 on a finer k-mesh": 1.1}, "agreement": "The slab's 4 methods with dispersion span 0.28 eV, or 25% of r²SCAN+rVV10's value. RPBE, without dispersion, has the opposite sign to r²SCAN+rVV10."}], "rate_constants": {"about": "log₁₀ of rates in s⁻¹ over one saddle at one site, by harmonic transition-state theory. Each takes its method's energies, and r²SCAN+rVV10's quantum vibrations of the atoms that the zero-point terms cover, with those under 50 cm⁻¹ raised to that. The spread is that of the methods with dispersion. It isn't the whole error, since tunnelling, other paths, anharmonic motion and the other atoms' entropy are left out. None is given where a barrier is too low for the theory, or from a molecule that the method binds by under 3kT. They haven't been checked against measurements, and aren't rates of growth or etching.", "tables": [{"of": "From the gas over the saddle. It's for a free site and an ideal gas at 1 Torr, and holds while adsorbed molecules mostly desorb again. None is given where they would mostly fill the site.", "rates": [{"celsius": 150, "log10_per_second": {"r²SCAN+rVV10": -0.8, "HSE06-D3(BJ)": -1.4, "rev-vdW-DF2": -2.5, "RPBE": -12.2, "ωB97M-V": -1.0}, "spread_in_decades": 1.7}, {"celsius": 250, "log10_per_second": {"r²SCAN+rVV10": -0.7, "HSE06-D3(BJ)": -1.2, "rev-vdW-DF2": -2.1, "RPBE": -9.9, "ωB97M-V": -0.8}, "spread_in_decades": 1.4}, {"celsius": 350, "log10_per_second": {"r²SCAN+rVV10": -0.6, "HSE06-D3(BJ)": -1.0, "rev-vdW-DF2": -1.7, "RPBE": -8.3, "ωB97M-V": -0.7}, "spread_in_decades": 1.1}]}, {"of": "From the adsorbed complex over the saddle. The molecule can desorb instead, so this doesn't rank gases by how readily they react.", "rates": [{"celsius": 150, "log10_per_second": {"r²SCAN+rVV10": 1.1, "HSE06-D3(BJ)": 0.7, "rev-vdW-DF2": 2.2, "RPBE": null, "ωB97M-V": 0.7}, "spread_in_decades": 1.5}, {"celsius": 250, "log10_per_second": {"r²SCAN+rVV10": 3.1, "HSE06-D3(BJ)": 2.8, "rev-vdW-DF2": 4.0, "RPBE": null, "ωB97M-V": 2.8}, "spread_in_decades": 1.2}, {"celsius": 350, "log10_per_second": {"r²SCAN+rVV10": 4.5, "HSE06-D3(BJ)": 4.2, "rev-vdW-DF2": 5.2, "RPBE": null, "ωB97M-V": 4.2}, "spread_in_decades": 1.0}]}, {"of": "Backwards from the path's end over the saddle. The molecule can desorb instead, so this doesn't rank gases by how readily they react.", "rates": [{"celsius": 150, "log10_per_second": {"r²SCAN+rVV10": 1.5, "HSE06-D3(BJ)": 1.1, "rev-vdW-DF2": 2.7, "RPBE": null, "ωB97M-V": 1.6}, "spread_in_decades": 1.6}, {"celsius": 250, "log10_per_second": {"r²SCAN+rVV10": 3.5, "HSE06-D3(BJ)": 3.2, "rev-vdW-DF2": 4.5, "RPBE": null, "ωB97M-V": 3.6}, "spread_in_decades": 1.3}, {"celsius": 350, "log10_per_second": {"r²SCAN+rVV10": 4.9, "HSE06-D3(BJ)": 4.6, "rev-vdW-DF2": 5.7, "RPBE": null, "ωB97M-V": 5.0}, "spread_in_decades": 1.1}]}]}, "states": {"about": "All of these are r²SCAN+rVV10's, unless a key names another method. An atom's number is its place in the cell, and a bonded neighbour is any atom within about 1.3 times the sum of the covalent radii, which at a saddle can be a mere contact. Energies count from the surface before the step, with any arriving gas far away. An imaginary wavenumber is from DFT's curvature along a direction that the optimiser's model gave, so its size is a lower limit. A slab's gap and edges are those of the whole thin slab at its k-points, surface states and underside included, so they aren't the material's own. Where a molecule has no bound empty level, its LUMO is a state of its box. The dipole is the whole cell's, and is positive where its positive end is on top.", "in_order": [{"state": "the surface before the step", "is": "a minimum", "lengths_Å": {"F164–Zr161": 1.88}, "bonded_neighbours_Å": {"Zr161": "F164 1.88, F162 1.89, F165 2.09, F146 2.10, F163 2.16, F141 2.16", "F164": "Zr161 1.88"}, "bader_charges_e": {"Zr161": 2.86, "F164": -0.66}, "gap_eV": {"r²SCAN+rVV10": 5.22, "HSE06-D3(BJ)": 6.74}, "band_edges_from_the_vacuum_eV": {"r²SCAN+rVV10": {"highest_filled": -10.55, "lowest_empty": -5.33}, "HSE06-D3(BJ)": {"highest_filled": -11.74, "lowest_empty": -4.99}}, "dipole_e_Å": -0.05}, {"state": "the arriving gas", "is": "a molecule of SiC₂H₆Cl₂", "lengths_Å": {"Si166–Cl167": 2.06}, "bonded_neighbours_Å": {"Si166": "C169 1.85, C173 1.85, Cl167 2.06, Cl168 2.06", "Cl167": "Si166 2.06"}, "bader_charges_e": {"Si166": 2.97, "Cl167": -0.79}, "homo_lumo_gap_eV": {"r²SCAN+rVV10": 7.34, "HSE06-D3(BJ)": 7.61}}, {"state": "the adsorbed complex", "is": "a minimum off the path, the lowest that was found with the gas whole, which may lie at another site", "energy_eV": -0.92, "lengths_Å": {"Si166–Cl167": 2.16, "Cl167–Zr25": 2.85, "Cl167–Zr32": 3.73}, "bonded_neighbours_Å": {"Zr25": "F143 1.88, F133 2.01, F124 2.05, F110 2.06, F116 2.11, F119 2.15, Cl167 2.85", "Zr32": "F150 1.90, F138 2.06, F135 2.06, F140 2.08, F111 2.09, F115 2.16, F137 2.17", "Si166": "C173 1.83, C169 1.84, Cl168 2.04, Cl167 2.16", "Cl167": "Si166 2.16, Zr25 2.85"}, "bader_charges_e": {"Zr25": 2.87, "Zr32": 2.9, "Si166": 2.94, "Cl167": -0.75, "sum over the atoms from the gas": 0.11}, "gap_eV": {"r²SCAN+rVV10": 3.52, "HSE06-D3(BJ)": 4.51}, "dipole_e_Å": 0.48, "other_bonds_since_the_reactants": "Zr25–Cl167 formed"}, {"state": "the path's start", "is": "a minimum", "energy_eV": -0.68, "lengths_Å": {"Cl167–Zr161": 2.79, "Si166–F164": 3.18, "Si166–Cl167": 2.13, "F164–Zr161": 1.91}, "bonded_neighbours_Å": {"Zr161": "F162 1.89, F164 1.91, F146 2.08, F141 2.16, F165 2.17, F163 2.22, Cl167 2.79", "F164": "Zr161 1.91", "Si166": "C173 1.83, C169 1.84, Cl168 2.05, Cl167 2.13", "Cl167": "Si166 2.13, Zr161 2.79"}, "bader_charges_e": {"Zr161": 2.84, "F164": -0.69, "Si166": 2.95, "Cl167": -0.74, "sum over the atoms from the gas": 0.11}, "gap_eV": {"r²SCAN+rVV10": 3.26, "HSE06-D3(BJ)": 4.24}, "dipole_e_Å": 0.49}, {"state": "the saddle", "is": "a saddle", "energy_eV": -0.04, "lengths_Å": {"Cl167–Zr161": 2.49, "Si166–F164": 1.87, "Si166–Cl167": 2.52, "F164–Zr161": 2.1}, "angles_deg": {"Si166–Cl167–Zr161": 90, "F164–Zr161–Cl167": 69, "Cl167–Si166–F164": 72, "Zr161–F164–Si166": 126}, "imaginary_wavenumber_per_cm": 121, "bonded_neighbours_Å": {"Zr161": "F162 1.89, F146 2.08, F164 2.10, F165 2.13, F141 2.14, F163 2.22, Cl167 2.49", "F164": "Si166 1.87, Zr161 2.10", "Si166": "C169 1.84, C173 1.85, F164 1.87, Cl168 2.10, Cl167 2.52", "Cl167": "Zr161 2.49, Si166 2.52"}, "bader_charges_e": {"Zr161": 2.82, "F164": -0.82, "Si166": 2.94, "Cl167": -0.63}, "gap_eV": {"r²SCAN+rVV10": 2.61, "HSE06-D3(BJ)": 3.63}, "dipole_e_Å": 0.23}, {"state": "the path's end", "is": "a minimum", "energy_eV": -0.93, "lengths_Å": {"Cl167–Zr161": 2.36, "Si166–F164": 1.67, "Si166–Cl167": 3.74, "F164–Zr161": 2.28}, "bonded_neighbours_Å": {"Zr161": "F162 1.89, F146 2.09, F141 2.13, F165 2.17, F163 2.25, F164 2.28, Cl167 2.36", "F164": "Si166 1.67, Zr161 2.28", "Si166": "F164 1.67, C173 1.83, C169 1.84, Cl168 2.03", "Cl167": "Zr161 2.36"}, "bader_charges_e": {"Zr161": 2.78, "F164": -0.87, "Si166": 3.05, "Cl167": -0.59}, "gap_eV": {"r²SCAN+rVV10": 3.33, "HSE06-D3(BJ)": 4.31}, "dipole_e_Å": 0.61}, {"state": "the surface after the step", "is": "a minimum", "lengths_Å": {"Cl167–Zr161": 2.34}, "bonded_neighbours_Å": {"Zr161": "F162 1.88, F146 2.01, F141 2.08, F165 2.18, F163 2.24, Cl167 2.34", "Cl167": "Zr161 2.34"}, "bader_charges_e": {"Zr161": 2.76, "Cl167": -0.58}, "gap_eV": {"r²SCAN+rVV10": 3.58, "HSE06-D3(BJ)": 4.62}, "band_edges_from_the_vacuum_eV": {"r²SCAN+rVV10": {"highest_filled": -8.89, "lowest_empty": -5.31}, "HSE06-D3(BJ)": {"highest_filled": -9.59, "lowest_empty": -4.97}}, "dipole_e_Å": -0.03}, {"state": "the leaving gas", "is": "a molecule of SiC₂H₆ClF", "lengths_Å": {"Si166–F164": 1.6}, "bonded_neighbours_Å": {"F164": "Si166 1.60", "Si166": "F164 1.60, C169 1.84, C173 1.84, Cl168 2.06"}, "bader_charges_e": {"F164": -0.87, "Si166": 3.08}, "homo_lumo_gap_eV": {"r²SCAN+rVV10": 7.42, "HSE06-D3(BJ)": 7.71}}]}, "structures": {"about": "Positions in Å of the reacting groups and the atoms that hold them, with the vacuum along +z. The minima and saddles are r²SCAN+rVV10's. The slab is periodic in its plane, so two bonded atoms may be printed a cell apart.", "the path's start": "F141 8.08 9.62 18.63; F146 10.63 7.65 18.35; Zr161 9.62 8.71 19.84; F162 8.46 9.10 21.27; F163 10.53 10.45 18.80; F164 11.19 9.09 20.86; F165 8.27 7.12 19.24; Si166 11.62 6.51 22.68; Cl167 10.09 6.32 21.21; Cl168 11.49 4.72 23.66; C169 11.11 7.87 23.82; H170 11.80 7.91 24.66; H171 11.14 8.83 23.30; H172 10.11 7.71 24.20; C173 13.23 6.66 21.83; H174 13.38 5.82 21.14; H175 13.28 7.59 21.26; H176 14.04 6.64 22.57", "the saddle": "F141 8.09 9.54 18.55; F146 10.60 7.71 18.27; Zr161 9.60 8.68 19.82; F162 8.69 9.63 21.18; F163 10.56 10.42 18.82; F164 11.40 9.09 20.80; F165 8.23 7.13 19.30; Si166 12.08 8.20 22.30; Cl167 10.23 6.79 21.32; Cl168 12.61 6.39 23.22; C169 11.10 9.15 23.55; H170 11.69 9.21 24.46; H171 10.88 10.16 23.19; H172 10.16 8.65 23.79; C173 13.76 8.81 21.83; H174 14.18 8.19 21.04; H175 13.74 9.84 21.49; H176 14.42 8.72 22.70", "the path's end": "F141 7.96 9.74 18.88; F146 10.96 7.73 18.67; Zr161 9.61 8.79 19.85; F162 9.37 10.24 21.05; F163 10.73 10.42 18.76; F164 11.64 8.85 20.88; F165 8.51 7.36 18.65; Si166 12.65 8.10 21.98; Cl167 9.04 7.23 21.52; Cl168 12.57 6.13 21.49; C169 11.89 8.42 23.62; H170 12.52 8.00 24.41; H171 11.80 9.50 23.79; H172 10.90 7.97 23.69; C173 14.33 8.78 21.70; H174 14.67 8.55 20.69; H175 14.35 9.86 21.84; H176 15.02 8.33 22.41", "the deeper bound state": "Zr25 2.61 11.86 17.94; F141 8.13 9.50 18.37; F146 10.59 7.70 18.26; Zr161 9.56 8.72 19.75; F162 10.68 10.33 18.85; F163 4.02 13.18 19.16; F164 8.74 9.96 20.93; F165 8.24 7.15 19.42; Si166 4.40 13.57 20.75; Cl167 2.58 13.68 21.65; Cl168 10.85 7.68 21.41; C169 5.23 15.20 20.65; H170 5.46 15.56 21.66; H171 6.17 15.12 20.10; H172 4.59 15.94 20.18; C173 5.36 12.16 21.41; H174 4.81 11.22 21.32; H175 6.32 12.06 20.89; H176 5.57 12.33 22.47"}, "notes_on_the_results": {"doubts": ["In the adsorbed complex, from which the barrier counts, the gas is bonded to Zr25 and not to the reacting site. It binds there by 0.92 eV in r²SCAN+rVV10, so much of that value may be its release, and not the reaction's own barrier.", "This path leaves the surface 0.26 eV above its lowest form, so its reaction energy, and any rise to its products, overstate what the exchange has to cost from this start."]}, "run_times": ["search for a molecule's low forms with the learned potential OrbMol-v2, 2 runs (11 atoms): 19 s each on 8 vCPUs (AMD EPYC).", "search for the step's paths with the learned potential PET-MAD and D3(BJ) (176 atoms): 9,593 s on 16 vCPUs (AMD EPYC).", "r²SCAN+rVV10 relaxation, with the learned potential PET-MAD choosing the steps, 19 runs (165 to 176 atoms): 95 to 382 s each on 16 vCPUs (AMD EPYC, AMD EPYC 9755, Intel Xeon, Intel Xeon 6975P-C, Intel Xeon Platinum 8375C).", "r²SCAN+rVV10 single point, with a search for lower electronic states, 28 runs (165 to 176 atoms): 191 to 1,320 s each on 16 vCPUs (AMD EPYC, AMD EPYC 9755, Intel Xeon, Intel Xeon 6975P-C, Intel Xeon Platinum 8375C).", "r²SCAN+rVV10 relaxation of a molecule in the DFT code, with the learned potential PET-MAD choosing the steps, 3 runs (11 atoms): 19 to 47 s each on 8 vCPUs (AMD EPYC).", "r²SCAN+rVV10 single point of a molecule in the DFT code, with a search for lower electronic states, 9 runs (11 atoms): 28 to 76 s each on 8 vCPUs (AMD EPYC, Intel Xeon).", "r²SCAN+rVV10 search for saddles and their ends in the DFT code, with the learned potential PET-MAD choosing the steps (176 atoms): 2,075 s on 16 vCPUs (AMD EPYC).", "rev-vdW-DF2 single point of a molecule in the DFT code, with a search for lower electronic states, 4 runs (11 atoms): 26 to 39 s each on 8 vCPUs (AMD EPYC).", "RPBE single point of a molecule in the DFT code, with a search for lower electronic states, 4 runs (11 atoms): 14 to 20 s each on 8 vCPUs (AMD EPYC).", "HSE06-D3(BJ) single point of a molecule in the DFT code, with a search for lower electronic states, 4 runs (11 atoms): 33 to 48 s each on 8 vCPUs (AMD EPYC).", "ωB97M-V single point of a molecule in the DFT code, with a search for lower electronic states, 2 runs (11 atoms): 111 to 112 s each on 8 vCPUs (AMD EPYC).", "rev-vdW-DF2 single point, with a search for lower electronic states, 6 runs (165 to 176 atoms): 91 to 234 s each on 16 vCPUs (AMD EPYC, AMD EPYC 9755).", "RPBE single point, with a search for lower electronic states, 6 runs (165 to 176 atoms): 73 to 147 s each on 16 vCPUs (AMD EPYC 9755, Intel Xeon, Intel Xeon 6975P-C).", "HSE06-D3(BJ) single point, with a search for lower electronic states (165 atoms): 20 s on one H200.", "ωB97M-V single point, with a search for lower electronic states (165 atoms): 54 s on one H200.", "rev-vdW-DF2 single points on 4 structures in the DFT code, with a search for lower electronic states (176 atoms): 322 s on 16 vCPUs (AMD EPYC).", "RPBE single points on 4 structures in the DFT code, with a search for lower electronic states (176 atoms): 248 s on 16 vCPUs (AMD EPYC).", "HSE06-D3(BJ) single points on 4 structures in the DFT code, with a search for lower electronic states (176 atoms): 86 s on one H200.", "ωB97M-V single points on 4 structures in the DFT code, with a search for lower electronic states (176 atoms): 259 s on one H200.", "a run of the DFT code that needed more memory (176 atoms): 3,578 s on 16 vCPUs (AMD EPYC).", "r²SCAN+rVV10 single points on 4 structures in the DFT code, with a search for lower electronic states (176 atoms): 2,141 s on 32 vCPUs (Intel Xeon).", "r²SCAN+rVV10 force constants by finite differences in the DFT code, 6 runs (165 to 176 atoms): 615 to 3,951 s each on 16 vCPUs (AMD EPYC, AMD EPYC 9755).", "r²SCAN+rVV10 force constants by finite differences in the DFT code, 2 runs (11 atoms): 260 to 434 s each on 8 vCPUs (AMD EPYC).", "search for bound states with the learned potential PET-MAD and D3(BJ) (176 atoms): 730 s on 16 vCPUs (AMD EPYC).", "HSE06-D3(BJ) single point, with a search for lower electronic states, 5 runs (165 to 176 atoms): 23 to 26 s each on one H100.", "ωB97M-V single point, with a search for lower electronic states, 5 runs (165 to 176 atoms): 70 to 83 s each on one H100.", "search for low forms with the learned potential PET-MAD and D3(BJ), 3 runs (160 to 165 atoms): 2,609 to 4,687 s each on 16 vCPUs (AMD EPYC, Intel Xeon).", "search for low forms with the learned potential PET-MAD and D3(BJ) (165 atoms): 3,458 s on 32 vCPUs (AMD EPYC).", "r²SCAN+rVV10 relaxation of a molecule in the DFT code, with the learned potential OrbMol-v2 choosing the steps, 2 runs (11 atoms): 19 to 20 s each on 16 vCPUs (AMD EPYC).", "a run of the DFT code that needed more memory, 2 runs (11 atoms): 52 to 53 s each on 8 vCPUs (AMD EPYC).", "ωB97M-V single point of a molecule in the DFT code, with a search for lower electronic states, 2 runs (11 atoms): 19 to 21 s each on one H200."]}